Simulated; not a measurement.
{"series": "OH replaced by X (7.3 per nm², or 5 for each (1×1) cell of the unreconstructed face), on a rearranged form of hydroxylated β-Ga₂O₃(010), with terminal OH and bridging OH", "what_changes": "the halogen X", "about": "These values are gathered from the members' own records, and the series may have further members that aren't given here. A pair of members is compared in the methods that have both. The methods disagree on it if two put it in opposite orders, each by more than any stated margin, and it's otherwise too close to tell if one is within that margin. Signs are counted likewise. A percentage is null where the mean size is within the margin. Agreement between methods doesn't show that they're right.", "quantities": [{"quantity": "the mean energy of OH(surface) + HX(g) → X(surface) + H₂O(g), in eV", "methods_and_checks": ["r²SCAN+rVV10, on the lowest structures that a search on learned potentials and DFT's relaxations found. A mean or a change counts from the starting surface. RPBE, rev-vdW-DF2 and HSE06 are single points on the r²SCAN+rVV10 structures and lattice, and of those only rev-vdW-DF2 has dispersion. The cell keeps the untreated lattice, so a modified layer can be strained. Energies have no zero-point, thermal or spin–orbit terms, and none is a barrier. These values haven't been checked against measurements. The starting surface is a rearranged form, which a search with nothing added found below the surface as it was first made."], "members": [{"member": "F", "note": "The added atoms lie on the surface, and break none of its back bonds. The starting surface had 1 H₂O more.", "r²SCAN+rVV10": -0.23, "RPBE": -0.33, "rev-vdW-DF2": -0.19, "HSE06": -0.27}, {"member": "Cl", "note": "Back bonds broken in the cell, besides those of the atoms that were exchanged: 9 (1 of them to the starting surface's bridging OH, NHₓ or F). Added atoms that lie beneath a neighbour: 0. Atoms other than H, N, O, S and halogens that lie over 1.2 Å from the starting places that they best match: 7 Ga (up to 1.9 Å). New bonds among the surface's own atoms: 6 Ga–O. These changes count from the rearranged start. Of the back bonds of the surface as it was first made it breaks fewer (none), so some may only undo that rearrangement. New bonds to the starting surface's terminal groups aren't counted, though those can take part. The starting surface had 3 H₂O more.", "r²SCAN+rVV10": -0.15, "RPBE": -0.17, "rev-vdW-DF2": -0.17, "HSE06": -0.16}, {"member": "Br", "note": "Back bonds broken in the cell, besides those of the atoms that were exchanged: 9 (1 of them to the starting surface's bridging OH, NHₓ or F). Added atoms that lie beneath a neighbour: 0. Atoms other than H, N, O, S and halogens that lie over 1.2 Å from the starting places that they best match: 7 Ga (up to 1.9 Å). New bonds among the surface's own atoms: 6 Ga–O. These changes count from the rearranged start. Of the back bonds of the surface as it was first made it breaks fewer (none), so some may only undo that rearrangement. New bonds to the starting surface's terminal groups aren't counted, though those can take part. The starting surface had 3 H₂O more.", "r²SCAN+rVV10": -0.2, "RPBE": -0.16, "rev-vdW-DF2": -0.22, "HSE06": -0.18}], "agreement": {"margin": 0.03, "all methods": {"on_each_member's_sign": {"agree": 3, "disagree": 0}, "on_each_pair's_order": {"agree": 0, "disagree": 0, "too_close_to_tell": 3}}, "RPBE against r²SCAN+rVV10": {"on_each_member's_sign": {"agree": 3, "disagree": 0}, "on_each_pair's_order": {"agree": 1, "disagree": 0, "too_close_to_tell": 2}, "mean_difference": -0.0267, "mean_absolute_difference_as_percent_of_the_mean_size": 27.6, "mean_absolute_difference_in_changes_between_members_as_percent_of_their_mean_size": 175.0}, "rev-vdW-DF2 against r²SCAN+rVV10": {"on_each_member's_sign": {"agree": 3, "disagree": 0}, "on_each_pair's_order": {"agree": 1, "disagree": 0, "too_close_to_tell": 2}, "mean_difference": 0.0, "mean_absolute_difference_as_percent_of_the_mean_size": 13.8, "mean_absolute_difference_in_changes_between_members_as_percent_of_their_mean_size": 75.0}, "HSE06 against r²SCAN+rVV10": {"on_each_member's_sign": {"agree": 3, "disagree": 0}, "on_each_pair's_order": {"agree": 1, "disagree": 0, "too_close_to_tell": 2}, "mean_difference": -0.01, "mean_absolute_difference_as_percent_of_the_mean_size": 12.1, "mean_absolute_difference_in_changes_between_members_as_percent_of_their_mean_size": 75.0}}}, {"quantity": "the rise of the vacuum level over the slab's inside, in eV", "methods_and_checks": [{"for": ["F"], "about": "r²SCAN+rVV10, on the lowest structures that a search on learned potentials and DFT's relaxations found. A mean or a change counts from the starting surface. RPBE, rev-vdW-DF2 and HSE06 are single points on the r²SCAN+rVV10 structures and lattice, and of those only rev-vdW-DF2 has dispersion. The cell keeps the untreated lattice, so a modified layer can be strained. Energies have no zero-point, thermal or spin–orbit terms, and none is a barrier. These values haven't been checked against measurements. The starting surface is a rearranged form, which a search with nothing added found below the surface as it was first made."}, {"for": ["Cl", "Br"], "about": "r²SCAN+rVV10, on the lowest structures that a search on learned potentials and DFT's relaxations found. A mean or a change counts from the starting surface. RPBE, rev-vdW-DF2 and HSE06 are single points on the r²SCAN+rVV10 structures and lattice, and of those only rev-vdW-DF2 has dispersion. The cell keeps the untreated lattice, so a modified layer can be strained. Energies have no zero-point, thermal or spin–orbit terms, and none is a barrier. These values haven't been checked against measurements. The starting surface is a rearranged form, which a search with nothing added found below the surface as it was first made. A rebuilt layer's shift of levels depends on the structure that its search ended in, which all the methods share. In 76 such layers a second search moved it by a mean 22% (0.24 eV) in r²SCAN+rVV10, and by up to 2 eV, with a change of sign. It moved 78 plain overlayers' shifts by a mean 4%, and seven of those by 0.05 to 0.5 eV."}], "members": [{"member": "F", "r²SCAN+rVV10": 1.94, "RPBE": 1.89, "rev-vdW-DF2": 1.88, "HSE06": 2.01}, {"member": "Cl", "r²SCAN+rVV10": 2.25, "RPBE": 2.23, "rev-vdW-DF2": 2.12, "HSE06": 2.29}, {"member": "Br", "r²SCAN+rVV10": 2.02, "RPBE": 1.96, "rev-vdW-DF2": 1.86, "HSE06": 2.05}], "agreement": {"margin": 0.03, "all methods": {"on_each_member's_sign": {"agree": 3, "disagree": 0}, "on_each_pair's_order": {"agree": 2, "disagree": 0, "too_close_to_tell": 1}}, "RPBE against r²SCAN+rVV10": {"on_each_member's_sign": {"agree": 3, "disagree": 0}, "on_each_pair's_order": {"agree": 3, "disagree": 0}, "mean_difference": -0.0433, "mean_absolute_difference_as_percent_of_the_mean_size": 2.1, "mean_absolute_difference_in_changes_between_members_as_percent_of_their_mean_size": 12.9}, "rev-vdW-DF2 against r²SCAN+rVV10": {"on_each_member's_sign": {"agree": 3, "disagree": 0}, "on_each_pair's_order": {"agree": 2, "disagree": 0, "too_close_to_tell": 1}, "mean_difference": -0.117, "mean_absolute_difference_as_percent_of_the_mean_size": 5.6, "mean_absolute_difference_in_changes_between_members_as_percent_of_their_mean_size": 32.3}, "HSE06 against r²SCAN+rVV10": {"on_each_member's_sign": {"agree": 3, "disagree": 0}, "on_each_pair's_order": {"agree": 3, "disagree": 0}, "mean_difference": 0.0467, "mean_absolute_difference_as_percent_of_the_mean_size": 2.3, "mean_absolute_difference_in_changes_between_members_as_percent_of_their_mean_size": 12.9}}}, {"quantity": "the energy to take off GaX₃(g), in eV", "methods_and_checks": ["r²SCAN+rVV10. Each value is one local removal from the lowest structure that a search found, with ligands from within 5 Å. What stays behind was only relaxed, so a value is an upper bound, and can jump by several eV between members with the atom that was within reach and how well its hole heals. All the methods share those structures, so their agreement doesn't make such a jump a trend in etching. None has been checked against a measurement. RPBE, rev-vdW-DF2 and HSE06 are single points on the r²SCAN+rVV10 structures and lattice, and of those only rev-vdW-DF2 has dispersion. The cell keeps the untreated lattice, so a modified layer can be strained. Energies have no zero-point, thermal or spin–orbit terms, and none is a barrier."], "members": [{"member": "F", "note": "Bonds cut: 3 Ga–O and 2 Ga–F. It had 1 of its 3 ligands, and took 2 from other atoms.", "r²SCAN+rVV10": 5.14, "RPBE": 2.86, "rev-vdW-DF2": 4.29, "HSE06": 4.28}, {"member": "Cl", "note": "Bonds cut: 4 Ga–O and 3 Ga–Cl. It had 1 of its 3 ligands, and took 2 from other atoms.", "r²SCAN+rVV10": 3.59, "RPBE": 0.54, "rev-vdW-DF2": 2.77, "HSE06": 2.28}, {"member": "Br", "note": "Bonds cut: 4 Ga–O and 2 Ga–Br. It had 1 of its 3 ligands, and took 2 from other atoms.", "r²SCAN+rVV10": 3.39, "RPBE": 0.11, "rev-vdW-DF2": 2.65, "HSE06": 1.96}], "agreement": {"margin": 0.03, "all methods": {"on_each_member's_sign": {"agree": 3, "disagree": 0}, "on_each_pair's_order": {"agree": 3, "disagree": 0}}, "RPBE against r²SCAN+rVV10": {"on_each_member's_sign": {"agree": 3, "disagree": 0}, "on_each_pair's_order": {"agree": 3, "disagree": 0}, "mean_difference": -2.87, "mean_absolute_difference_as_percent_of_the_mean_size": 71.0, "mean_absolute_difference_in_changes_between_members_as_percent_of_their_mean_size": 57.1}, "rev-vdW-DF2 against r²SCAN+rVV10": {"on_each_member's_sign": {"agree": 3, "disagree": 0}, "on_each_pair's_order": {"agree": 3, "disagree": 0}, "mean_difference": -0.803, "mean_absolute_difference_as_percent_of_the_mean_size": 19.9, "mean_absolute_difference_in_changes_between_members_as_percent_of_their_mean_size": 6.3}, "HSE06 against r²SCAN+rVV10": {"on_each_member's_sign": {"agree": 3, "disagree": 0}, "on_each_pair's_order": {"agree": 3, "disagree": 0}, "mean_difference": -1.2, "mean_absolute_difference_as_percent_of_the_mean_size": 29.7, "mean_absolute_difference_in_changes_between_members_as_percent_of_their_mean_size": 32.6}}}]}